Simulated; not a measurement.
{"formula": "PuNBr", "space_group": "P4/nmm", "property": "electric field gradients and quadrupole couplings", "method": {"name": "r²SCAN+rVV10", "program": "dft", "known_error": "In our tests on 74 crystals, none a known magnet or with a U, 83 quadrupole couplings lay typically 10% from the measured ones, but small ones can be far off, and in four salts with nearly degenerate d orbitals Fe's Mössbauer splittings were mostly 1.6 to 3 times too large."}, "notes": ["The gradients are for atoms at rest. Vzz is the tensor's principal value of largest size. A coupling is the size of eQVzz/h, for the isotope's tabulated quadrupole moment Q (Stone, IAEA, INDC(NDS)-0833, 2021).", "Spin–orbit coupling is left out, which can move the gradients at and beside Pu. In our tests it moved some heavy elements' by next to nothing, and Bi's in Bi₂Se₃ by over half.", "The remaining notes are on the crystal's structure and ground state.", "A partly filled 5f shell has several states in r²SCAN, and a calculation can end in one that is up to 0.1 eV per atom above the lowest, with another gap and another ranking of the magnetic orders.", "r²SCAN puts the filled 5f levels of plutonium too high and the empty ones too low, so the real gap may be much wider than r²SCAN's, as it was by 1.5 to 2 eV in our tests of three dioxides.", "The ground state's two gaps alone don't show whether spin–orbit coupling has inverted the bands.", "r²SCAN+rVV10 can choose the wrong magnetic order, or give one to a crystal that really has none."], "caution": "Some of these results are doubtful; see the notes after them.", "structure": {"origin_choice": 2, "cell": {"a": 3.886, "c": 7.967}, "sites": [["Pu", "2c", 0.25, 0.25, 0.1424], ["N", "2a", 0.75, 0.25, 0], ["Br", "2c", 0.25, 0.25, 0.6537]], "relaxed_in": "r²SCAN+rVV10", "starting_structure": "a calculated one from the Alexandria database"}, "values": {"sites": {"Pu": {"Vzz_1e21_V_per_m2": null}, "N": {"Vzz_1e21_V_per_m2": -0.9, "asymmetry": 0.98, "isotope": "14N", "quadrupole_coupling_size_MHz": 0.445, "highest_NQR_line_MHz": 0.443}, "Br": {"Vzz_1e21_V_per_m2": -4.32, "asymmetry": 0.01, "Vzz_axis": "at 60° to its shortest bond (to Pu)", "isotope": "79Br", "quadrupole_coupling_size_MHz": 32.2, "highest_NQR_line_MHz": 16.1}}}, "ground_state": {"method": "r²SCAN+rVV10", "program": "dft", "energy_above_hull_meV_per_atom": 0, "magnetic_order": "ferromagnetic"}, "notes_on_the_results": {"notes": ["In 10²¹ V/m², Vzz comes out as +43.9 (asymmetry 0.27) at Pu. That isn't given as a value, since the f shell may be partly filled, and this calculation can't be relied on for which of its orbitals are filled.", "Among the atoms of Br, Vzz lies along 2 different directions.", "By Löwdin's projections, Br's p orbital along the axis of Vzz holds 1.78 electrons, and the two across it 1.74 each on average. These counts move charge from anions to cations, so they compare only between sites with like neighbours, and to about 0.03 electron. In our tests an imbalance of under 0.2 electron followed the gradient poorly.", "The gradients are those of the magnetic state, whose order, uneven filling of the orbitals or slight distortion can give a site a gradient or an asymmetry that the structure's symmetry forbids. Where it makes a site's atoms differ, the largest is given. Vzz runs from −0.90 to −0.67 at N. An NQR line leaves out the hyperfine field of that order, which would split it.", "Where the asymmetry is near 1, Vzz's sign and axis say little.", "The remaining notes are on the crystal's structure and ground state.", "The ground state's moments on plutonium are the spins alone, without the orbital moments that spin–orbit coupling brings. The real moments on plutonium, and their order, may be quite different, or they may vanish.", "A distortion to a lower symmetry strains the crystal by up to 0.5% and shifts atoms by up to 0.02 Å, which is averaged out in the structure that is given."]}, "run_times": {"this_property": ["r²SCAN+rVV10 single point with electric field gradients (24 atoms, 256 k-points, spin-polarised): 8.6 min on 32 vCPUs (Intel Xeon).", "r²SCAN+rVV10 single point (24 atoms, 256 k-points, spin-polarised): 10 min on 32 vCPUs (Intel Xeon).", "Together these used 10 vCPU-hours."]}}